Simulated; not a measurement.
{"formula": "LaCuO2", "space_group": "R-3m", "property": "the electronic and static permittivities, Born charges and optical vibrations at Γ", "method": {"name": "the dielectric response, starting from the crystal as relaxed in PBE0", "program": "our DFT code", "run_in": "PBE0", "as_run": ["Our DFT code calculated the response to a field and the vibrations at Γ by perturbation theory in PBE0, for the relaxed crystal."], "by_quantity": ["birefringence: PBE0, of the electrons alone, at long wavelengths; in size", "refractive index: PBE0, of the electrons alone, at long wavelengths"], "in_general": "Perturbation theory gives the electronic permittivity and, except in most magnets, the Born charges. Where it can't take the ground state's functional, another stands in. Harmonic vibrations give the ions' part. Against measurements, r²SCAN's electronic permittivity was typically 5% off (HSE06's 2%), at worst 31% high or 66% low, and the top frequency 3%. Across 120 crystals, r²SCAN's static permittivity was typically 4% off below 20, and 21% above. Our DFT code gives the electrons' response and force constants. A repeat uses VASP. Our own scripts take slopes where runs give only forces or Berry phases, impose symmetry and sum rules, find the modes, and apply Gonze and Lee's formulas."}, "notes": ["Our DFT code calculated the response to a field and the vibrations at Γ by perturbation theory in PBE0, for the relaxed crystal."], "values": {"electronic_permittivity": 3.96, "static_permittivity": 11.6, "refractive_index": 1.99, "birefringence": 0.124, "lowest_optical_vibration_at_Γ_in_cm⁻¹": 116, "highest_vibration_at_Γ_without_the_longitudinal_shift_in_cm⁻¹": 645, "highest_vibration_at_Γ_with_the_longitudinal_shift_in_cm⁻¹": 701}, "structure": {"cell": {"a": 3.835, "c": 17.029}, "sites": [["La", "3a", 0, 0, 0], ["Cu", "3b", 0, 0, 0.5], ["O", "6c", 0, 0, 0.3939]], "relaxed_in": "PBE0", "starting_structure": "a measured one from the Crystallography Open Database"}, "notes_on_the_results": {"notes": ["Electronic permittivity ε∞, with the ions held: 4.12 in the plane of a and b and 3.63 along c, with a mean of 3.96. Well below the gap and above the vibrations, the mean gives a refractive index of 1.990, and the birefringence is 0.124, with the lower index for a field along c.", "Born charges in e, as means over directions: La +4.07 (principal values +3.15, +4.53 and +4.53), Cu +0.33 (principal values −0.20, −0.20 and +1.38), O −2.20.", "Static permittivity, with the ions free and the cell held: 13.9 in the plane of a and b and 7.01 along c, with a mean of 11.6. Of the 7.63 that the ions add to the mean, 3.77 comes from the vibration at 280 cm⁻¹ (kinetic energy 86% O), 2.74 from that at 116 cm⁻¹ (66% Cu and 33% La) and 0.76 from that at 204 cm⁻¹ (44% Cu, 41% La and 16% O). The polar vibrations' mean frequency, weighted by what each adds and taken over inverse squares, is 168 cm⁻¹.", "Optical vibrations at Γ, without the longitudinal shift, in cm⁻¹: 116* (×2), 204*, 280* (×2), 306 (×2), 609*, 645. Those marked * are infrared-active. The lowest one's kinetic energy is 66% Cu and 33% La, and the highest one's 100% O. With the field that a long polar wave brings, the highest frequency in any direction is 701 cm⁻¹, and that vibration's kinetic energy is 78% O and 20% Cu."]}, "run_times": {"this_calculation": ["Our DFT code, PBE0 DFPT Γ-point phonons with their ground state (4 atoms, 196 k-points): 4.0 min on 16 vCPUs (AMD EPYC).", "Our DFT code, PBE0 single point (4 atoms, 64 k-points): 5 s on 16 vCPUs (Intel Xeon).", "Our DFT code, PBE0 DFPT permittivity and Born charges with their ground state (4 atoms, 64 k-points): 34 s on 16 vCPUs (AMD EPYC).", "Together these used 74 vCPU-minutes."]}}